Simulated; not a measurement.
{"formula": "Ca2Mg", "space_group": "Cmcm", "property": "magnetic ground state among collinear orders", "method": {"name": "r²SCAN", "program": "dft", "known_error": "On metals with no moment on V to Ni or in an f shell in our tests, it told rightly whether a magnet has a net moment or is an antiferromagnet in 4 of 7, gave moments to 7 of 18 that have no magnetic order, and made weak magnets' moments several times too large. Its competing phases and elements may have used any of our builds. Put on one zero, their energies agreed within 0.13 meV per atom in nine of ten, but about one magnetic run in fifty ended in another state."}, "notes": ["The moments are spins alone, and a site's is that within a sphere whose radius is about 0.4 of its atom's shortest bond.", "A label such as Ca2 counts that element's sites, in the structure's order.", "The polarisation is averaged over about 0.1 eV."], "caution": "Some of these results are doubtful; see the notes after them.", "structure": {"cell": {"a": 3.984, "b": 18.115, "c": 5.871}, "sites": [["Ca", "4c", 0, 0.083, 0.25], ["Ca", "4c", 0, 0.7763, 0.25], ["Mg", "4c", 0, 0.4303, 0.25]], "relaxed_in": "r²SCAN", "starting_structure": "a calculated one from the Materials Project"}, "values": {"magnetic_order": "ferromagnetic", "kind_of_order_is_decided_in_this_method": false, "net_moment_μB_per_formula_unit": 0.16, "magnetisation_T": 0.017, "site_moments_μB": {"Ca2": 0.06}, "spin_polarisation_at_fermi_level_percent": 14, "list_of_orders": [{"order": "parallel spins", "energy_meV_per_magnetic_atom": 0}, {"order": "no moments", "energy_meV_per_magnetic_atom": 7.7}]}, "ground_state": {"method": "r²SCAN", "program": "dft", "energy_above_hull_meV_per_atom": 43}, "notes_on_the_results": {"notes": ["By their coarse meshes of k-points, the list's energies can be several meV off.", "Another structure of this formula, one from the Materials Project in space group I4/mmm, lies 25 meV per atom below the crystal.", "The magnetic order is undecided, since a rougher run with opposed spins, which are slight within the atomic spheres, ended near or below parallel spins and wasn't followed up. The values are for the lowest of the other states. DFT often gives a metal weak moments that the real one lacks, so this one's may not be real.", "No state is clearly lower than this one, of those found from seven collinear starts. The list's distances and energies, per magnetic atom, are from rougher runs with fewer k-points, on the structure relaxed from parallel spins. With the two compared states relaxed and with the full k-points, the best other state lies 7.3 meV per magnetic atom higher. One rougher run, whose opposed spins are slight within the atomic spheres, ended 0.6 meV per magnetic atom above parallel spins, and isn't counted among the other states. So parallel spins may lead by less or not at all. The atoms that count as magnetic here are half of the Ca."]}}